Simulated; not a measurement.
{"formula": "Ag2CuPdF6", "space_group": "P2_1/c", "property": "effective masses", "method": {"name": "r²SCAN without spin–orbit coupling or phonons, as the bare bands' conductivity masses, averaged over each edge's carriers at 300 K", "program": "The DFT code and BoltzTraP2 26.3.1"}, "notes": ["A carrier's mass is the harmonic mean over directions.", "The distance to the next band is the least at one k-point, among the states within 0.1 eV of the edge.", "The moments are held in their order, which a real crystal may have lost at 300 K. Another order, even of nearly the same energy, can halve or double a heavy mass.", "Values are capped at 50 mₑ. A heavier mass is only rough, and the interpolation's noise can make it far too light.", "Coordinates of k are in the reciprocal axes of the conventional cell.", "The remaining notes are on the crystal's structure and ground state.", "r²SCAN can choose the wrong magnetic order, or give one to a crystal that really has none."], "caution": "Some of these results are doubtful; see the notes after them.", "structure": {"cell": {"a": 5.568, "b": 5.579, "c": 10.055, "beta": 122.38}, "sites": [["Ag", "4e", 0.2358, 0.0446, 0.7484], ["Cu", "2a", 0, 0, 0], ["Pd", "2d", 0.5, 0, 0.5], ["F", "4e", 0.1367, 0.2158, 0.4536], ["F", "4e", 0.2301, 0.6889, 0.45], ["F", "4e", 0.3451, 0.025, 0.2536]], "relaxed_in": "r²SCAN", "starting_structure": "a calculated one from the Alexandria database"}, "values": {"electron_mass_mₑ": 4.5, "electron_masses_by_direction_mₑ": {"along b": 1.9, "along a": 7.5, "normal to the ab plane": "over 50"}, "electron_density_of_states_mass_mₑ": 8.4, "effective_density_of_conduction_states_at_300_K_per_cm3": 6.1e+20, "conduction_bottom_at": "zone-boundary point k = (0, 0.5, 0.5)", "distance_to_the_next_conduction_band_of_its_spin_eV": 0.27, "hole_mass_mₑ": 4.0, "hole_masses_by_direction_mₑ": {"normal to the ab plane": 2.0, "along a": 7.2, "along b": 8.0}, "hole_density_of_states_mass_mₑ": 5.4, "effective_density_of_valence_states_at_300_K_per_cm3": 3.2e+20, "valence_top_at": "zone-boundary point k = (0.5, 0.5, 0)", "distance_to_the_next_valence_band_of_its_spin_eV": 0.13}, "ground_state": {"method": "r²SCAN", "program": "dft", "energy_above_hull_meV_per_atom": 9, "magnetic_order": "antiferromagnetic"}, "notes_on_the_results": {"notes": ["Electrons, whose edge lies at the zone-boundary point k = (0, 0.5, 0.5): 1.93 mₑ along b, 7.54 along a and 54 normal to the ab plane, with a harmonic mean of 4.47. Their density-of-states mass, with all bands and valleys, is 8.36 mₑ. At the edge's own wavevector, the next band of its spin lies 0.46 eV higher. Among the states within 0.1 eV of the edge, that vertical distance falls to about 0.27 eV.", "HSE06 puts the conduction bottom at Γ, so the electrons' masses may differ from these.", "HSE06 puts the valence top at zone-boundary point k = (0, 0.5, 0), so the holes' masses may differ from these.", "The gap of these bands, 1.12 eV, is well under HSE06's, 3.42, but HSE06 can overstate the gaps of such compounds, so either may be the nearer.", "The remaining notes are on the crystal's structure and ground state.", "Started from a learned potential's guess instead, DFT relaxes the crystal into another form, with space group P2_1/c and 13.35 Å³ per atom, which is 4 meV per atom lower.", "Without a U, the gap in r²SCAN of a compound with moments on an open d shell can be several times too narrow."], "on_the_method": {"known_error": "We have no test on magnets or on bands as narrow as its electrons' and holes', whose masses depend strongly on the functional, and whose real carriers often hop as small polarons."}}, "run_times": {"this_property": ["r²SCAN single point with band energies, 6 runs (20 atoms, 150 k-points, spin-polarised): from 28 s (bands at 1 k-point) to 87 s (bands at 320 k-points) on 16 vCPUs (AMD EPYC), summing to 5.7 min.", "BoltzTraP2, band interpolation and Boltzmann transport (20 atoms, 8 bands, 631 irreducible k-points): 8 s on 4 vCPUs (AMD EPYC).", "Together these used 91 vCPU-minutes."]}}